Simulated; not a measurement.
{"material": "amorphous Al₆₃Ti₂₅La₁₂ oxide", "family": "amorphous high-κ oxides", "design": {"base": "Al", "second": "La", "second_percent": 12, "third": "Ti", "third_percent": 25, "fourth": null, "fourth_percent": 0, "nitrogen": 0}, "nominal_atomic_percent": {"Al": 24.0, "La": 4.57, "O": 61.9, "Ti": 9.52}, "method": "One cell of this glass, which learned potentials quenched from the melt and DFT then relaxed. One cell's values scatter about the glass's. Springs kept the hot anions from pairing. So fast a quench leaves more disorder than a real glass has, and the composition may really crystallise or unmix. VASP then calculated the cells in r²SCAN+rVV10 at one k-point, without spin. A cell counts as relaxed if no force is over 0.15 eV/Å. A learned potential proposes how the ions follow a strain or a field, and directions in which it slides are pinned. That can leave one cell's modulus a fifth too high. The moduli are Voigt's averages, an upper bound. Neighbours are counted within 1.32 times the cation's usual distance to its three nearest anions, and their means are over the cations. The mean bond length averages each kind of bond's median. The formation energy is from the elements' crystals and molecules, whose runs had their own cutoff and k-meshes, with no correction. The electrons' responses are plain r²SCAN's. The spectrum is of independent electrons on a finer mesh, with the empty bands raised by HSE06's shift. Tauc's line is fitted where α is 30,000 to 200,000 per cm, and no gap is given where it ends well below the cells' lowest transitions. The index is at 633 nm, from ε∞ in a finite field, with that spectrum's dispersion.", "check_against_measurements": {"summary": "Against measurements on dense films and bulk glasses of oxides and oxynitrides, this method's mean error, and its root-mean-square error in a change, were: density 1% low and 5% (45 cases); Young's modulus 18% low and 21% (29 cases); index 1% high and 3% (34 cases); dielectric constant κ 3% low and 37% (76 cases); Tauc gap 13% low and 23% (31 cases, and 1 with no value). Over amorphous materials of all sorts, they were 1% high and 2% for 50 bond lengths, and 1% high and 13% for 53 coordination numbers. No formation energy or thermal conductivity was compared.", "properties": {"density": {"bar": "met", "least_change_taken_as_resolved": "12%"}, "Young's modulus": {"bar": "missed, with an error in a change of 21% (23% among films), against a bar of 11% and 64% for predicting no change", "least_change_taken_as_resolved": "26%"}, "refractive index": {"bar": "missed, with an error in a change of 4.1% among films, against a bar of 3.5% and 19% for predicting no change", "least_change_taken_as_resolved": "7%"}, "dielectric constant κ": {"bar": "missed, with an error in a change of 37% (45% among films), against a bar of 15% and 90% for predicting no change", "least_change_taken_as_resolved": "57%"}, "Tauc gap": {"bar": "missed, with an error in a change of 23%, against a bar of 9% and 39% for predicting no change", "least_change_taken_as_resolved": "26%"}, "mean bond length": {"bar": "missed, with an error in a change of 2.7% among films, against a bar of 2% and 22% for predicting no change", "least_change_taken_as_resolved": "4%"}, "mean coordination number": {"bar": "missed, with an error in a change of 13% (15% among films), against a bar of 10% and 69% for predicting no change", "least_change_taken_as_resolved": "17%"}}}, "atoms_in_the_cell": {"Al": 23, "La": 5, "O": 60, "Ti": 9}, "density_g_per_cm3": 3.938, "youngs_modulus_gpa": 128.576, "mean_coordination": 5.27, "mean_bond_length_angstrom": 1.977, "formation_energy_ev_per_atom": -3.34, "static_dielectric_constant": 13.235, "refractive_index": 1.903, "tauc_gap_ev": 4.866, "bulk_modulus_gpa": 122.058, "shear_modulus_gpa": 48.54, "electronic_dielectric_constant": 3.515, "hse06_gap_between_levels_at_gamma_ev": 4.6, "failures": [], "structure_from_the_learned_potential": {"cubic_cell_side_angstrom": 10.47, "positions_angstrom": {"Al": [[3.622, 2.666, 9.191], [9.753, 4.432, 8.345], [10.159, 2.475, 5.743], [4.538, 6.999, 2.404], [1.906, 8.751, 1.569], [2.033, 3.108, 7.056], [7.861, 6.86, 9.08], [10.205, 7.897, 7.178], [10.064, 2.547, 2.685], [6.38, 1.022, 9.913], [2.041, 2.966, 3.986], [5.146, 9.718, 1.687], [7.903, 0.938, 5.31], [8.671, 1.579, 8.391], [1.241, 6.507, 10.043], [6.825, 6.528, 1.061], [1.18, 3.728, 10.467], [8.517, 3.437, 0.482], [7.382, 1.307, 2.123], [0.891, 0.229, 7.541], [2.575, 6.952, 7.71], [1.865, 5.769, 2.402], [7.385, 9.446, 7.726]], "La": [[2.872, 8.714, 4.84], [7.124, 8.455, 4.048], [9.314, 9.446, 0.263], [4.346, 5.189, 5.341], [4.464, 3.532, 1.73]], "O": [[4.622, 7.109, 4.152], [10.257, 3.338, 1.085], [5.557, 1.678, 2.451], [3.956, 5.745, 7.663], [7.577, 4.823, 1.018], [7.38, 6.488, 2.815], [1.161, 1.657, 6.49], [4.203, 0.045, 5.952], [7.755, 0.128, 9.053], [3.922, 2.696, 7.372], [8.181, 7.406, 0.225], [0.728, 7.729, 0.709], [2.982, 6.876, 9.587], [10.141, 0.592, 8.696], [6.865, 7.018, 5.954], [5.003, 5.807, 1.195], [3.647, 2.136, 4.12], [2.778, 4.442, 3.142], [9.741, 6.59, 6.062], [6.247, 1.805, 5.54], [8.277, 2.942, 2.729], [3.308, 8.462, 7.203], [2.806, 7.306, 2.294], [1.454, 9.42, 3.17], [7.296, 2.166, 0.485], [1.95, 3.325, 8.795], [9.306, 0.868, 1.919], [2.554, 2.316, 0.371], [6.665, 2.133, 8.408], [5.704, 9.349, 8.163], [1.948, 5.146, 0.779], [1.114, 10.231, 0.645], [4.551, 1.127, 9.654], [4.72, 9.819, 3.435], [6.567, 10.394, 0.927], [9.041, 3.104, 9.229], [0.2, 3.506, 4.305], [0.072, 3.992, 6.837], [8.679, 2.001, 6.647], [1.153, 1.72, 2.998], [9.24, 9.038, 3.032], [2.018, 6.529, 5.954], [2.277, 3.975, 5.565], [2.416, 0.185, 8.559], [0.234, 5.088, 9.606], [7.707, 9.853, 6.097], [7.194, 0.427, 3.726], [8.619, 8.191, 8.128], [3.509, 9.65, 0.972], [0.887, 7.235, 8.345], [5.758, 8.076, 1.744], [8.4, 5.513, 8.107], [9.617, 1.071, 4.628], [6.328, 4.427, 6.63], [0.641, 6.064, 3.612], [0.567, 9.3, 6.541], [5.795, 4.332, 3.56], [8.372, 4.765, 4.759], [4.571, 4.002, 9.784], [6.172, 6.56, 9.463]], "Ti": [[2.567, 0.48, 10.439], [7.851, 5.648, 6.24], [4.519, 5.808, 9.446], [4.125, 9.998, 7.643], [7.485, 4.669, 3.137], [5.074, 1.062, 4.145], [5.796, 2.767, 7.028], [10.318, 10.414, 3.272], [0.599, 5.441, 5.262]]}}, "structure_relaxed_by_dft": {"cubic_cell_side_angstrom": 10.449, "positions_angstrom": {"Al": [[3.606, 2.667, 9.178], [9.722, 4.413, 8.351], [10.129, 2.507, 5.718], [4.525, 7.047, 2.378], [1.91, 8.755, 1.556], [2.038, 3.1, 7.042], [7.846, 6.849, 9.063], [10.19, 7.886, 7.149], [10.072, 2.508, 2.7], [6.373, 1.01, 9.887], [2.069, 2.975, 3.971], [5.178, 9.881, 1.76], [7.869, 0.968, 5.291], [8.65, 1.59, 8.358], [1.234, 6.506, 10.021], [6.81, 6.558, 1.075], [1.175, 3.73, 0.0], [8.495, 3.42, 0.54], [7.381, 1.25, 2.068], [0.899, 0.236, 7.511], [2.584, 6.924, 7.698], [1.889, 5.76, 2.391], [7.381, 9.43, 7.678]], "La": [[2.828, 8.644, 4.832], [7.029, 8.422, 4.08], [9.296, 9.451, 0.199], [4.353, 5.131, 5.309], [4.521, 3.474, 1.712]], "O": [[4.604, 7.037, 4.135], [10.259, 3.308, 1.098], [5.29, 1.318, 2.269], [3.957, 5.712, 7.65], [7.591, 4.851, 1.033], [7.325, 6.477, 2.843], [1.144, 1.666, 6.46], [4.115, 0.088, 5.914], [7.735, 0.139, 8.995], [3.907, 2.681, 7.362], [8.169, 7.41, 0.224], [0.723, 7.742, 0.696], [2.979, 6.876, 9.561], [10.111, 0.584, 8.654], [6.854, 6.978, 5.969], [5.012, 5.826, 1.208], [3.713, 2.22, 4.158], [2.82, 4.435, 3.117], [9.721, 6.578, 6.04], [6.204, 1.753, 5.588], [8.273, 2.917, 2.644], [3.297, 8.449, 7.194], [2.792, 7.317, 2.289], [1.419, 9.394, 3.16], [7.176, 2.215, 0.515], [1.936, 3.336, 8.772], [9.293, 0.821, 1.909], [2.57, 2.328, 0.363], [6.681, 2.154, 8.414], [5.692, 9.363, 8.074], [1.958, 5.149, 0.767], [1.127, 10.232, 0.634], [4.558, 1.123, 9.634], [4.696, 9.707, 3.548], [6.709, 10.317, 0.889], [9.027, 3.079, 9.251], [0.223, 3.515, 4.278], [0.046, 4.0, 6.823], [8.653, 2.015, 6.623], [1.201, 1.705, 3.012], [9.165, 9.021, 3.187], [2.015, 6.512, 5.953], [2.264, 3.978, 5.558], [2.414, 0.215, 8.537], [0.219, 5.091, 9.6], [7.716, 9.842, 6.05], [7.092, 0.519, 3.706], [8.61, 8.181, 8.103], [3.52, 9.664, 1.02], [0.886, 7.221, 8.317], [5.742, 8.15, 1.771], [8.373, 5.494, 8.096], [9.55, 1.168, 4.554], [6.339, 4.391, 6.579], [0.661, 6.056, 3.596], [0.571, 9.29, 6.498], [5.853, 4.199, 3.537], [8.396, 4.707, 4.747], [4.578, 3.992, 9.768], [6.157, 6.573, 9.431]], "Ti": [[2.597, 0.487, 10.44], [7.858, 5.609, 6.225], [4.514, 5.802, 9.438], [4.093, 9.994, 7.608], [7.515, 4.661, 3.116], [5.02, 0.998, 4.199], [5.783, 2.762, 7.047], [10.271, 10.361, 3.3], [0.599, 5.429, 5.247]]}}, "run_times": ["melt and quench on the learned potential PET-MAD-S 1.6 (with VASP's single points, to correct its pressure), 6 runs (97 to 102 atoms): 4,311 to 9,323 s each on 4 vCPUs (AMD EPYC, Intel Xeon).", "r²SCAN+rVV10 relaxation in VASP, 6 runs (97 to 102 atoms): 348 to 1,354 s each on 16 vCPUs (AMD EPYC, Intel Xeon).", "r²SCAN response to a field in VASP, 4 runs (97 to 102 atoms): 957 to 2,316 s each on 16 vCPUs (AMD EPYC, Intel Xeon).", "r²SCAN+rVV10 force constants in VASP, 4 runs (97 to 102 atoms): 688 to 1,110 s each on 16 vCPUs (AMD EPYC, Intel Xeon).", "r²SCAN+rVV10 elastic constants in VASP, 6 runs (97 to 102 atoms): 838 to 1,608 s each on 16 vCPUs (AMD EPYC, Intel Xeon).", "HSE06 levels in VASP, 4 runs (97 to 102 atoms): 227 to 290 s each on 16 vCPUs (AMD EPYC, Intel Xeon).", "r²SCAN optical spectrum in VASP, 4 runs (97 to 102 atoms): 820 to 1,160 s each on 16 vCPUs (AMD EPYC, Intel Xeon)."]}